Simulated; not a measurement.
{"formula": "C8H10O4", "space_group": "P-1", "property": "effective masses", "method": {"name": "r²SCAN+rVV10 without spin–orbit coupling or phonons, as the bare bands' conductivity masses, averaged over each edge's carriers at 300 K", "program": "The DFT code and BoltzTraP2 26.3.1", "known_error": "We have no test on crystals of molecules, whose masses depend strongly on the functional, and whose real carriers often hop as small polarons."}, "notes": ["A carrier's mass is the harmonic mean over directions.", "The distance to the next band is the least at one k-point, among the states within 0.1 eV of the edge.", "Coordinates of k are in the reciprocal axes of the conventional cell.", "The remaining notes are on the crystal's structure and ground state.", "In a crystal of molecules, the gap in r²SCAN+rVV10 was typically 35 to 45% narrower than by G₀W₀ in our tests."], "values": {"electron_mass_mₑ": 1.6, "electron_masses_by_direction_mₑ": {"at 13° from the normal to the bc plane": 0.68, "at 10° from c": 3.9, "at 12° from the normal to the ac plane": 10}, "electron_density_of_states_mass_mₑ": 3.8, "effective_density_of_conduction_states_at_300_K_per_cm3": 1.9e+20, "conduction_bottom_at": "near k = (0.45, 0.33, −0.39)", "distance_to_the_next_conduction_band_eV": 2.36, "hole_mass_mₑ": 2.0, "hole_masses_by_direction_mₑ": {"at 17° from the normal to the bc plane": 0.88, "at 8° from c": 5.2, "at 12° from the normal to the ac plane": 7.6}, "hole_density_of_states_mass_mₑ": 2.9, "effective_density_of_valence_states_at_300_K_per_cm3": 1.2e+20, "valence_top_at": "zone-boundary point k = (0.5, 0, −0.5)", "distance_to_the_next_valence_band_eV": 0.53}, "structure": {"cell": {"a": 5.665, "b": 5.751, "c": 6.332, "alpha": 105.73, "beta": 104.33, "gamma": 92.73}, "sites": [["C", "2i", 0.0587, 0.2331, 0.2771], ["C", "2i", 0.1918, 0.0434, 0.3494], ["C", "2i", 0.3271, 0.6741, 0.8984], ["C", "2i", 0.4316, 0.0903, 0.4631], ["H", "2i", 0.0908, 0.8646, 0.3079], ["H", "2i", 0.2521, 0.5995, 1.0125], ["H", "2i", 0.3325, 0.5284, 0.7488], ["H", "2i", 0.5088, 0.7732, 0.9853], ["H", "2i", 0.4721, 0.7288, 0.4979], ["O", "2i", 0.1464, 0.4407, 0.3058], ["O", "2i", 0.1785, 0.8501, 0.8277]], "relaxed_in": "r²SCAN+rVV10", "starting_structure": "a measured one from the Crystallography Open Database"}, "ground_state": {"method": "r²SCAN+rVV10", "program": "dft", "energy_above_hull_meV_per_atom": 231, "magnetic_order": "none"}, "notes_on_the_results": {"notes": ["The remaining notes are on the crystal's structure and ground state.", "Its volume ends 8% smaller than in the measured structure from which it began. The calculation leaves out thermal and zero-point expansion."]}, "run_times": {"this_property": ["r²SCAN+rVV10 single point with band energies, 6 runs (22 atoms, 48 k-points): from 4 s (bands at 1 k-point) to 10 s (bands at 262 k-points) on 16 vCPUs (AMD EPYC), summing to 46 s.", "BoltzTraP2, band interpolation and Boltzmann transport (22 atoms, 2 bands, 658 irreducible k-points): 10 s on 4 vCPUs (AMD EPYC).", "Together these used 13 vCPU-minutes."]}}